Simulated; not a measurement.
{"stack_from_the_bottom_up": "Cu(111) | AuAl2(110)", "subject": "The electrical resistance and the adhesion of a clean, sharp join of two conductors, as at the floor of a via in a chip's wiring.", "series": ["Sharp joins with Cu(111) (what changes is the other conductor, and with it the match of the lattices)", "Sharp joins with AuAl2(110) (what changes is the other conductor, and with it the match of the lattices)"], "method": {"structure": "Plane-wave PAW r²SCAN in our DFT code, at 0 K, with a smooth cutoff centred on 450 eV and no spin–orbit coupling. The slab has 115 atoms and 77 Å², with vacuum beyond it and a dipole correction. Its crystals share one plane lattice, at which each bulk was relaxed along the normal. Each lead's outer planes keep that bulk's spacing, and the upper ones move as one block. The rest was relaxed with 10 k-points in the plane and 0.2 eV of Gaussian smearing, without spin.", "search": "The learned potentials PET-MAD-XS and PET-MAD proposed forms, in 360 relaxations and short anneals. Those varied each crystal's translation and twin, and the number of each lead's atoms at its face (by whole formula units), which come from or go to its bulk. 2 of 2 independent searches ended within 0.01 J/m² of PET-MAD's lowest. r²SCAN relaxed 5 forms, and the lowest that kept both leads' crystals whole is given. The faces, their terminations and orientation, and the repeat were chosen, and not searched. The interfaces were kept sharp, so mixing and reaction weren't tried.", "resistance": "Landauer transmission at zero bias between two semi-infinite perfect crystals, from plane-wave PAW DFT in our DFT code, in r²SCAN, PBEsol, LAK (the meta-GGA of Lebeda, Aschebrock and Kümmel) and PBEsol+SOC (with spin–orbit coupling), all on one structure. The junction's potential comes from a slab of 230 atoms, with about 15 Å or more of each crystal, k-points that span 38 Å or more, a Gaussian smearing of 0.1 eV and no search for lower electronic states. Each crystal's potential comes from a bulk run of its own. The plane waves fade out smoothly around 450 eV in r²SCAN, 360 eV in PBEsol, 570 eV in LAK and 360 eV in PBEsol+SOC. The conductance per area, G, is averaged over the electrons' energies at 300 K, with the atoms at rest, and is summed over 68 inequivalent k-points in r²SCAN, on a fixed mesh of 22×6. With G₁ and G₂ the perfect crystals' ballistic conductances, the specific resistance is 1/G − (1/G₁ + 1/G₂)/2, a formula that takes the arriving electrons' directions to be randomised. 1 fΩ m² is 10⁻¹⁵ Ω m².", "adhesion": "The work of adhesion parts two materials. A bare lead is left with a perfect, pure face, for which any atoms come from or go to its bulk. Each half keeps the stack's plane lattice, and was shaken and relaxed by r²SCAN, with no search for reconstructions. The energies are single points with 24 k-points and 0.15 eV of smearing, extrapolated to none, each with a search for lower electronic states, which tries other magnetic orders in r²SCAN only. PBEsol and RPBE use r²SCAN's structures, scaled evenly to their own mean volume of the two leads."}, "checks_and_errors": {"resistance": "This method missed its lab check. On sharp joins of 27 pairs of elemental metals, the main method differed from the resistances measured in cold, mostly sputtered multilayers by a factor of 1.8 on average, with 16 too high, and several off by over threefold. A magnet counted by a quarter of the sum of its two spins' resistances. Without the 4 pairs that mix most in those samples the mean factor was 1.6. Where two pairs' measurements differ by over 75%, it ordered them rightly 83% of the time. Through a layer of h-BN it was many orders of magnitude under the one measurement, whose transferred sheet may not have been in clean contact. We found no usable measurement for a conducting liner, a residue or a compound's join. As a second code, SIESTA with TBtrans repeated 88 of our smaller junctions in PBEsol, on the same structures and by the same formula. Of those, 53 had a liner or residue, and 81 were drawn at random. It gave no result on 2 more. It hadn't finished 2 more. Our DFT code's whole resistance differed from SIESTA's by a median 1.9%, and by at most 17%.", "adhesion": "Works of adhesion missed our lab check, on 12 similar pairs, nearly all with Cu. Clean cells at 0 K differed from the measurements, most of which were made hot, by 99% of their size on average (10 too high).", "our_tests_of_these_stacks": "In 12 stacks, longer leads with refined k-points moved the resistance by under 4%, but by 9% through graphene. In eight, denser k-points moved the work by under 1%. Relaxing 4 Å more of each lead moved the work by up to 3%, and the resistance by up to 4% in six joins and by 5, 9 and 21% through three crystalline films. In 12 joins drawn at random, a search of twice the effort from another seed found a form over 0.01 J/m² lower once, by 0.02 J/m². Another orientation can change both values far more. ", "limits": "A real join is often rough, mixed or contaminated. A small repeat has no widely spaced misfit dislocations, and fixes the crystals' orientation and strain."}, "layers_in_r²SCAN": {"lower Cu": {"crystal": "fcc", "surface_cells": 14, "principal_strains_in_the_plane_percent": [1.0, -1.5], "strain_along_the_normal_percent": 0.2}, "upper AuAl2": {"crystal": "fluorite", "surface_cells": 3, "principal_strains_in_the_plane_percent": [1.5, -0.9], "strain_along_the_normal_percent": -0.1, "least_angle_between_its_closest_rows_and_those_of_the_crystal_below_deg": 4}, "atoms_added_to_the_lower_and_the_upper_lead's_perfect_face": [0, 0]}, "resistance": {"by_method": {"r²SCAN": {"specific_resistance_fOhm_m2": 0.659, "conductance_per_fOhm_m2": 0.5532, "perfect_crystal's_ballistic_conductance_per_fOhm_m2": {"lower Cu": 1.12, "upper AuAl2": 0.712}, "percent_of_channels_reflected": {"lower Cu": 50.5, "upper AuAl2": 22.3}, "percent_that_must_reflect_for_want_of_a_channel_at_the_same_wavevector_of_this_cell": {"lower Cu": 39.0, "upper AuAl2": 4.0}, "change_in_the_resistance_on_every_other_k_point_percent": -4.1}, "PBEsol": {"specific_resistance_fOhm_m2": 0.64, "conductance_per_fOhm_m2": 0.5606, "perfect_crystal's_ballistic_conductance_per_fOhm_m2": {"lower Cu": 1.12, "upper AuAl2": 0.719}, "percent_of_channels_reflected": {"lower Cu": 49.8, "upper AuAl2": 22.0}, "percent_that_must_reflect_for_want_of_a_channel_at_the_same_wavevector_of_this_cell": {"lower Cu": 38.0, "upper AuAl2": 4.0}, "change_in_the_resistance_on_every_other_k_point_percent": -4.6}, "LAK": {"specific_resistance_fOhm_m2": 0.659, "conductance_per_fOhm_m2": 0.5522, "perfect_crystal's_ballistic_conductance_per_fOhm_m2": {"lower Cu": 1.12, "upper AuAl2": 0.71}, "percent_of_channels_reflected": {"lower Cu": 50.6, "upper AuAl2": 22.2}, "percent_that_must_reflect_for_want_of_a_channel_at_the_same_wavevector_of_this_cell": {"lower Cu": 39.0, "upper AuAl2": 4.0}, "change_in_the_resistance_on_every_other_k_point_percent": -3.5}, "PBEsol+SOC": {"specific_resistance_fOhm_m2": 0.725, "conductance_per_fOhm_m2": 0.5169, "perfect_crystal's_ballistic_conductance_per_fOhm_m2": {"lower Cu": 1.12, "upper AuAl2": 0.657}, "percent_of_channels_reflected": {"lower Cu": 53.7, "upper AuAl2": 21.3}, "percent_that_must_reflect_for_want_of_a_channel_at_the_same_wavevector_of_this_cell": {"lower Cu": 43.0, "upper AuAl2": 2.0}, "change_in_the_resistance_on_every_other_k_point_percent": -3.8}}, "range_across_methods_as_percent_of_their_mean": 12.7, "what_it_adds_to_a_via_of_10_by_10_nm_in_r²SCAN_ohm": 6.59, "specific_resistance_if_the_join_scattered_every_electron_at_random_from_r²SCAN's_leads_fOhm_m2": 1.15}, "adhesion": {"lower Cu | upper AuAl2": {"work_of_adhesion_J_m2": {"r²SCAN": 2.52, "PBEsol": 2.64, "RPBE": 1.87}, "work_functions_of_the_parted_faces_in_r²SCAN_eV": {"lower half": 4.86, "upper half": 4.67}}}, "other_low_forms": [{"r²SCAN_energy_over_the_given_form_J_m2": 0.025, "r²SCAN_specific_resistance_fOhm_m2": 0.663}], "bonds_and_charges_in_r²SCAN": {"lower Cu | upper AuAl2": {"spacing_of_the_two_first_layers_A": 2.16, "their_ranges_of_heights_A": [0.17, 0.11], "pairs_of_the_two_materials": {"Cu-Al": {"shortest_A": 2.48, "within_3.04_A": {"per_nm2": 23.3, "mean_A": 2.6}}, "Cu-Au": {"shortest_A": 2.61, "within_3.22_A": {"per_nm2": 13.0, "mean_A": 2.75}}}, "atoms_at_the_interface": {"lower Cu": {"Cu": {"atoms": 14, "mean_bader_charge_e": -0.18}}, "upper AuAl2": {"Al": {"atoms": 6, "mean_bader_charge_e": 1.72}, "Au": {"atoms": 3, "mean_bader_charge_e": -2.63}}}}, "the leads' deeper relaxed planes": {"lower Cu": {"Cu": {"atoms": 28, "mean_bader_charge_e": 0.0}}, "upper AuAl2": {"Al": {"atoms": 12, "mean_bader_charge_e": 1.92}, "Au": {"atoms": 6, "mean_bader_charge_e": -3.85}}}, "net_bader_charge_e_per_nm2": {"lower Cu": -3.2, "upper AuAl2": 3.2}}, "structure": {"about": "The relaxed slab. Its first 28 atoms and its next 18 are perfect crystal, which the lower and the upper lead continue.", "cell_A": [[4.3152, 0.0, 0.0], [0.0, 17.8675, 0.0], [0.0, 0.0, 33.0]], "atoms_A": [["Cu", 2.754, 5.105, 8.568], ["Cu", 0.596, 6.381, 8.568], ["Cu", 2.754, 7.657, 8.568], ["Cu", 0.596, 8.934, 8.568], ["Cu", 2.754, 10.21, 8.568], ["Cu", 0.596, 11.486, 8.568], ["Cu", 2.754, 12.762, 8.568], ["Cu", 0.596, 14.039, 8.568], ["Cu", 2.754, 15.315, 8.568], ["Cu", 0.596, 16.591, 8.568], ["Cu", 2.754, 0.0, 8.568], ["Cu", 0.596, 1.276, 8.568], ["Cu", 2.754, 2.552, 8.568], ["Cu", 0.596, 3.829, 8.568], ["Cu", 3.442, 6.381, 6.5], ["Cu", 1.285, 7.657, 6.5], ["Cu", 3.442, 8.934, 6.5], ["Cu", 1.285, 10.21, 6.5], ["Cu", 3.442, 11.486, 6.5], ["Cu", 1.285, 12.762, 6.5], ["Cu", 3.442, 14.039, 6.5], ["Cu", 1.285, 15.315, 6.5], ["Cu", 3.442, 16.591, 6.5], ["Cu", 1.285, 0.0, 6.5], ["Cu", 3.442, 1.276, 6.5], ["Cu", 1.285, 2.552, 6.5], ["Cu", 3.442, 3.829, 6.5], ["Cu", 1.285, 5.105, 6.5], ["Al", 3.955, 3.912, 23.29], ["Al", 3.955, 9.868, 23.29], ["Al", 3.955, 15.823, 23.29], ["Al", 3.955, 0.908, 23.29], ["Al", 3.955, 6.863, 23.29], ["Al", 3.955, 12.819, 23.29], ["Au", 1.797, 17.299, 23.29], ["Au", 1.797, 5.388, 23.29], ["Au", 1.797, 11.343, 23.29], ["Al", 1.797, 6.89, 25.415], ["Al", 1.797, 12.846, 25.415], ["Al", 1.797, 0.934, 25.415], ["Al", 1.797, 3.885, 25.415], ["Al", 1.797, 9.841, 25.415], ["Al", 1.797, 15.797, 25.415], ["Au", 3.955, 2.41, 25.415], ["Au", 3.955, 8.365, 25.415], ["Au", 3.955, 14.321, 25.415], ["Cu", 0.573, 1.24, 14.743], ["Cu", 2.671, 2.558, 14.772], ["Cu", 0.517, 3.863, 14.784], ["Cu", 2.691, 5.142, 14.859], ["Cu", 0.586, 6.404, 14.787], ["Cu", 2.822, 7.652, 14.707], ["Cu", 0.778, 8.967, 14.711], ["Cu", 3.01, 10.213, 14.79], ["Cu", 0.899, 11.478, 14.875], ["Cu", 3.056, 12.751, 14.795], ["Cu", 0.865, 14.03, 14.757], ["Cu", 2.938, 15.339, 14.726], ["Cu", 0.703, 16.597, 14.79], ["Cu", 2.788, 17.841, 14.805], ["Cu", 1.307, 2.562, 12.69], ["Cu", 3.46, 3.833, 12.72], ["Cu", 1.317, 5.095, 12.716], ["Cu", 3.5, 6.349, 12.697], ["Cu", 1.37, 7.641, 12.669], ["Cu", 3.56, 8.918, 12.686], ["Cu", 1.439, 10.21, 12.7], ["Cu", 3.62, 11.479, 12.721], ["Cu", 1.454, 12.758, 12.717], ["Cu", 3.594, 14.042, 12.703], ["Cu", 1.411, 15.327, 12.688], ["Cu", 3.545, 16.619, 12.692], ["Cu", 1.35, 0.017, 12.693], ["Cu", 3.474, 1.291, 12.706], ["Cu", 2.044, 3.833, 10.63], ["Cu", 4.207, 5.097, 10.631], ["Cu", 2.053, 6.37, 10.627], ["Cu", 4.216, 7.649, 10.625], ["Cu", 2.072, 8.936, 10.623], ["Cu", 4.239, 10.21, 10.635], ["Cu", 2.088, 11.493, 10.644], ["Cu", 4.246, 12.769, 10.64], ["Cu", 2.083, 14.047, 10.633], ["Cu", 4.23, 15.326, 10.631], ["Cu", 2.062, 16.607, 10.63], ["Cu", 4.212, 0.018, 10.626], ["Cu", 2.047, 1.285, 10.623], ["Cu", 4.198, 2.56, 10.632], ["Al", 1.707, 12.805, 16.914], ["Al", 1.852, 0.907, 16.909], ["Al", 1.828, 6.827, 16.895], ["Al", 1.745, 9.897, 16.899], ["Al", 1.762, 15.837, 16.903], ["Al", 1.882, 3.919, 16.914], ["Au", 3.941, 8.361, 16.981], ["Au", 3.876, 14.319, 17.003], ["Au", 4.042, 2.415, 16.999], ["Al", 3.944, 15.824, 19.064], ["Al", 3.973, 3.914, 19.071], ["Al", 3.924, 9.86, 19.056], ["Al", 3.936, 12.817, 19.07], ["Al", 3.974, 0.909, 19.065], ["Al", 3.981, 6.868, 19.057], ["Au", 1.775, 11.339, 19.048], ["Au", 1.8, 17.302, 19.042], ["Au", 1.817, 5.389, 19.047], ["Al", 1.79, 0.943, 21.164], ["Al", 1.787, 6.897, 21.165], ["Al", 1.777, 12.853, 21.166], ["Al", 1.806, 15.79, 21.163], ["Al", 1.818, 3.877, 21.167], ["Al", 1.806, 9.832, 21.166], ["Au", 3.95, 14.322, 21.184], ["Au", 3.961, 2.409, 21.185], ["Au", 3.954, 8.365, 21.181]]}, "run_times": ["r²SCAN relaxation of a bulk crystal, in our DFT code (1 atoms): 5 s on 8 vCPUs (AMD EPYC).", "r²SCAN relaxation of a bulk crystal, in our DFT code (3 atoms): 7 s on 16 vCPUs (AMD EPYC).", "r²SCAN relaxation of the bulk crystals on their common plane lattice, in our DFT code (3 atoms): 414 s on 16 vCPUs (Intel Xeon).", "search for the stack's forms with the learned potentials PET-MAD-XS and PET-MAD, 2 runs (115 atoms): 494 to 616 s each on 16 vCPUs (AMD EPYC).", "r²SCAN relaxation of the stack, in our DFT code, 5 runs (112 to 115 atoms): 215 to 903 s each on 16 vCPUs (AMD EPYC, Intel Xeon).", "r²SCAN single point of a strained bulk crystal, in our DFT code (1 atoms): 31 s on 16 vCPUs (AMD EPYC).", "r²SCAN single point, in our DFT code, 2 runs (115 atoms): 46 to 55 s each on one H100.", "r²SCAN relaxation of one of the parted halves, in our DFT code, 2 runs (45 to 70 atoms): 26 to 148 s each on 16 vCPUs (AMD EPYC, Intel Xeon).", "r²SCAN single point, in our DFT code, 2 runs (45 to 70 atoms): 243 to 2,128 s each on 16 vCPUs (AMD EPYC, Intel Xeon).", "PBEsol relaxation of a bulk crystal, in our DFT code (1 atoms): 5 s on 8 vCPUs (AMD EPYC).", "PBEsol relaxation of a bulk crystal, in our DFT code (3 atoms): 22 s on 16 vCPUs (Intel Xeon).", "PBEsol single point, in our DFT code, 2 runs (45 to 70 atoms): 72 to 286 s each on 16 vCPUs (AMD EPYC).", "RPBE relaxation of a bulk crystal, in our DFT code (1 atoms): 5 s on 8 vCPUs (AMD EPYC).", "RPBE relaxation of a bulk crystal, in our DFT code (3 atoms): 37 s on 16 vCPUs (Intel Xeon).", "RPBE single point, in our DFT code, 2 runs (45 to 70 atoms): 96 to 659 s each on 16 vCPUs (AMD EPYC, Intel Xeon).", "PBEsol single point, in our DFT code (115 atoms): 25 s on one H100.", "RPBE single point, in our DFT code (115 atoms): 25 s on one H100.", "r²SCAN transmission in our DFT code, 2 runs (230 atoms): 104 to 111 s each on one H100.", "PBEsol transmission in our DFT code (230 atoms): 84 s on one H100.", "LAK transmission in our DFT code (230 atoms): 150 s on one H100.", "PBEsol+SOC transmission in our DFT code (230 atoms): 434 s on one H100."]}